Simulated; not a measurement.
{"formula": "AgAu12Al6", "space_group": "R-3", "property": "plasma frequency and Fermi velocity", "method": {"name": "r²SCAN", "program": "The DFT code and BoltzTraP2 26.3.1", "known_error": "In our tests on 28 metals, its plasma frequencies missed the measured ones by 13% in the median and were mostly too high, most of all in the magnets Fe and FeSn, at 1.7 and 2.6 times the measured."}, "notes": ["BoltzTraP2 interpolated the bands from 7158 irreducible k-points. The sums over the Fermi surface are at 300 K, without spin–orbit coupling. The plasma frequency is Drude's, unscreened. All electrons are taken to have one mean free path λ, which isn't calculated. Correlations that make electrons heavier are left out."], "structure": {"cell": {"a": 12.047, "c": 7.843}, "sites": [["Ag", "3a", 0, 0, 0], ["Au", "18f", 0.017, 0.1458, 0.3468], ["Au", "18f", 0.0587, 0.5002, 0.6807], ["Al", "18f", 0.0222, 0.7475, 0.2802]], "relaxed_in": "r²SCAN", "starting_structure": "a calculated one from the Alexandria database"}, "values": {"plasma_frequency_eV": 4.64, "rms_fermi_velocity_1e5_m_per_s": 7.14, "resistivity_times_mean_free_path_1e-16_ohm_m2": 17.4, "lowest_plasma_frequency_eV": 4.57, "highest_plasma_frequency_eV": 4.76, "resistivity_times_mean_free_path_along_best_axis_1e-16_ohm_m2": 16.1, "resistivity_times_mean_free_path_along_worst_axis_1e-16_ohm_m2": 18.2}, "ground_state": {"method": "r²SCAN", "program": "dft", "energy_above_hull_meV_per_atom": 81, "magnetic_order": "none"}, "notes_on_the_results": {"notes": ["The plasma frequency is 4.57 eV in the ab plane and 4.76 along c, with a root mean square of 4.64. On their own k-mesh, these sums have 0.28 states per eV and atom at the Fermi level.", "The resistivity times λ is 18.2 × 10⁻¹⁶ Ω m² in the ab plane and 16.1 along c, with a harmonic mean of 17.4."]}, "run_times": {"this_property": ["r²SCAN single point with band energies, 26 runs (19 atoms, 162 k-points): from 23 s (bands at 44 k-points) to 5.1 min (bands at 596 k-points) on 16 vCPUs, summing to 45 min.", "BoltzTraP2, band interpolation and Boltzmann transport, 5 runs (19 atoms): from 4 s (5 bands, 44 irreducible k-points) to 31 s (6 bands, 2,271 irreducible k-points) on 4 vCPUs (AMD EPYC), summing to 55 s.", "BoltzTraP2, band interpolation and Boltzmann transport (19 atoms, 6 bands, 7,158 irreducible k-points): 2.5 min on 32 vCPUs (Intel Xeon).", "Together these used 13 vCPU-hours."]}}